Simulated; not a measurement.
{"formula": "CuMgMn3O8", "space_group": "C2/m", "property": "magnetic ground state among collinear orders", "method": {"name": "r²SCAN+U (U = 3 eV on Cu and 1.7 eV on Mn)", "program": "dft", "known_error": "On oxides and halides with a U in our tests, it told rightly whether a magnet has a net moment or is an antiferromagnet in 158 of 184, missed measured ordered moments by 0.3 μB on average, and gave an order to 10 of 11 that really have none. Its competing phases and elements may have used any of our builds. Put on one zero, their energies agreed within 0.13 meV per atom in nine of ten, but about one magnetic run in fifty ended in another state."}, "notes": ["The moments are spins alone, and a site's is that within a sphere whose radius is about 0.4 of its atom's shortest bond.", "A label such as Mn1 counts that element's sites, in the structure's order.", "In our tests on ten oxides and oxychlorides of divalent Cu, the gap in r²SCAN with a U missed measured ones by 0.4 eV on average, and was from 1.0 too narrow to 0.4 too wide.", "Where Cu is beyond divalent, the gap and the moments can be false: r²SCAN with a U gave both to LaCuO₃, whose films are paramagnetic metals (Wang et al., arXiv:2504.07369, 2025)."], "caution": "Some of these results are doubtful; see the notes after them.", "structure": {"cell": {"a": 10.254, "b": 5.716, "c": 5.674, "beta": 122.14}, "sites": [["Cu", "2a", 0, 0, 0], ["Mg", "2b", 0, 0.5, 0], ["Mn", "2c", 0, 0, 0.5], ["Mn", "4e", 0.25, 0.25, 0], ["O", "4i", 0.2322, 0, 0.2027], ["O", "4i", 0.2648, 0, 0.7956], ["O", "8j", 0.0298, 0.2321, 0.7756]], "relaxed_in": "r²SCAN+U (U = 3 eV on Cu and 1.7 eV on Mn)", "starting_structure": "a calculated one from the Materials Project"}, "values": {"magnetic_order": "ferrimagnetic", "kind_of_order_is_decided_in_this_method": true, "net_moment_μB_per_formula_unit": 8.0, "magnetisation_T": 0.66, "site_moments_μB": {"Cu": -0.92, "Mn1": 3.41, "Mn2": 2.67, "O1": -0.22, "O2": 0.03, "O3": -0.19}, "list_of_orders": [{"order": "the ground state's order (spins opposed in all of the Cu–Mn1 pairs at 2.84 Å, none of the Mn2–Mn2 pairs at 2.86 Å and all of the Cu–Mn2 pairs at 2.93 Å)", "energy_meV_per_magnetic_atom": -59}, {"order": "spins opposed in half of the Cu–Mn1 pairs at 2.84 Å, none of the Mn2–Mn2 pairs at 2.86 Å and all of the Cu–Mn2 pairs at 2.93 Å", "energy_meV_per_magnetic_atom": -45}, {"order": "spins opposed in half of the Cu–Mn1 pairs at 2.84 Å, none of the Mn2–Mn2 pairs at 2.86 Å and half of the Cu–Mn2 pairs at 2.93 Å", "energy_meV_per_magnetic_atom": -39}, {"order": "parallel spins", "energy_meV_per_magnetic_atom": 0}]}, "ground_state": {"method": "r²SCAN+U", "program": "dft", "energy_above_hull_meV_per_atom": 113}, "notes_on_the_results": {"notes": ["By their coarse meshes of k-points, the list's energies can be several meV off.", "Another structure of this formula, one from the Materials Project in space group C2/m too but with its atoms arranged differently, lies 56 meV per atom below the crystal.", "Spins are opposed in all of the Cu–Mn1 pairs at 2.84 Å and in none of the Mn2–Mn2 pairs at 2.86 Å.", "This is the lowest state found from 15 collinear starts. The list's distances and energies, per Cu or Mn atom, are from rougher runs with fewer k-points, on the structure relaxed from parallel spins. With the two compared states relaxed and with the full k-points, this state lies 60 meV per Cu or Mn atom below parallel spins. The list leaves out further states, from −35 up.", "The electrons with a U may settle in several states, and this is the lowest that a search found in this cell."]}}